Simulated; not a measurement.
{"material": "amorphous SiO₂/largely crystalline HfO₂ with an oxide layer of Sm, at 3.6×10¹⁴ cations/cm²", "family": "thinner and thicker dipole layers between amorphous silica and largely crystalline hafnia", "design": {"dopant": "Sm", "codopant": null, "share": 50, "cations": 4}, "added_cations_1e14_per_cm2": {"Sm": 3.63}, "method": "Learned potentials made this structure. NEP89 quenched the two films, and PET-MAD relaxed them, and then, with every mass set to 25 u, melted the middle of the stack at 5000 K, held it at 3200 K for 4.5 ps, cooled it to 1400 K in 9 ps and then to 100 K, and relaxed it. r²SCAN in our DFT code at 500 eV (PAW, Γ point, dipole correction) then relaxed it for up to 12 steps, towards 0.12 eV/Å. Atoms tagged 0 stayed where the potentials put them, and those tagged 2 moved as one body. The undoped stacks' and crystalline oxides' values were calculated beforehand in our DFT code, with the same PAW files. A threshold shift is the vacuum step of a blank, which is the same stack with a layer of HfO₂, less this stack's. The learned potential is poor for open 4f shells, so it melted Y in place of Sm, and only the DFT relaxation tells the two apart. There Sm is trivalent, with its 4f electrons held in the core, so their levels are left out of the gap. The blank's layer has as many cations as this one. What HSE06 adds to the blank is taken from a blank with eight. No cell was tested for whether bonds still join the silica to the hafnia.", "check_against_measurements": "At this dose the method failed its check. With La, Al and Y, mean shifts from the blank were 0.165 V off, where predicting no shift gives 0.166, though the three came out in the measured order. From the stack with no layer, which wasn't the check's zero, they were 0.05 V off. The measured values were interpolated or scaled from other doses, and the other elements and quantities are unchecked at this one. No measured shift was compared for Sm.", "limits": "There is no silicon channel, gate metal or fixed charge, and the layer was put at the interface by hand. The potentials have no explicit long-range electrostatics. PET-MAD's energies favour large dipoles more than r²SCAN's do, so it probably exaggerates differences between layers. The slab's free faces can set its gap. The melt's height is fixed by an assumed volume for each oxide, which the added thickness mostly repeats.", "note": "This is one small glass. Its step scatters from glass to glass by 0.6 to 1.2 V, depending on the layer, so only the mean of many is a prediction. A state's shares are as our DFT code divides it among the atoms, and another division would give other shares.", "caution": "Some of these results are doubtful; see the notes after them.", "zero_of_the_shifts": "The blank only adds HfO₂ to HfO₂, which should shift nothing, yet its vacuum step lies 0.21 ± 0.05 V from that of the stack with no layer, for an unknown cause. So the zero of these shifts is unsure by about that much, and those from the blank were mostly more negative than the measured ones.", "threshold_shift_of_all_cells_V": {"mean": -0.344, "standard_error": 0.074, "cells": 128, "mean_from_the_stack_with_no_layer": -0.13}, "r2SCAN": {"vacuum_step_hafnia_less_silica_eV": -0.455, "slab_gap_eV": 4.211, "highest_filled_state_shares": {"Si": 0.0, "O": 0.95, "Hf": 0.05, "Sm": 0.0}, "lowest_empty_state_shares": {"Si": 0.01, "O": 0.38, "Hf": 0.61, "Sm": 0.0}, "threshold_shift_V": -0.697, "largest_force_left_eV_per_angstrom": 0.204, "dopants": {"Sm": {"effective_coordination_number": 5.47, "oxygen_bond_angstrom": 2.337, "share_of_its_oxygens_on_Si": 0.68, "share_of_its_oxygens_on_Hf": 0.47}}, "Si_O_Si_bridges": 41, "oxygens_on_one_Si": 15, "O_O_bonds": 0}, "structure_from_the_learned_potentials": {"cell_angstrom": [10.5, 10.5, 28.0], "elements": "Si O O O O Si O Si O O O O O O O O Si O O O O Si Si O Si Si Si Si O O O O O O O O O Si O O O Si Si O O O Si O Si Si Si Si O O Si O O O O O O O Si Si O O Si Si O Si O O Hf O O O Hf O O Hf O Hf Hf Hf O O O Hf Hf Hf O O O O O O O O O O O Hf O Hf Hf O O O Hf Hf O Hf O Hf O O O O O Hf Hf O O O O O Hf O O O O Hf Hf O Hf O O O O O O O Hf Hf O O O Sm Sm Sm Sm O O O", "tags": "1111100110011010000000000111011101111111110010011001101101101011000000012121111111212112121212121221222211211111112122222122211122122111222212221111111111", "positions_angstrom": [[2.598, 10.256, 11.229], [6.116, 3.79, 11.375], [10.122, 10.116, 12.774], [2.193, 8.845, 11.821], [4.042, 10.402, 10.438], [8.188, 0.898, 6.816], [1.486, 5.811, 5.167], [6.846, 1.171, 14.449], [8.468, 1.437, 14.142], [5.612, 6.841, 7.164], [10.018, 4.666, 8.426], [8.374, 3.681, 10.088], [8.639, 1.96, 16.946], [2.063, 1.444, 7.787], [9.219, 1.809, 11.632], [3.98, 1.221, 5.838], [5.26, 0.381, 6.409], [0.76, 6.857, 7.482], [5.217, 0.581, 8.01], [10.128, 4.132, 5.92], [8.543, 2.496, 7.143], [6.962, 6.324, 7.962], [1.515, 7.2, 6.076], [6.756, 0.891, 6.004], [4.861, 9.972, 9.118], [3.131, 4.385, 13.66], [9.689, 2.742, 10.428], [7.048, 2.411, 17.239], [9.312, 0.175, 5.842], [5.887, 1.93, 13.35], [7.6, 6.015, 11.469], [4.718, 4.396, 13.483], [3.102, 7.544, 6.29], [9.564, 9.707, 15.548], [6.579, 10.059, 14.803], [2.502, 1.002, 12.282], [6.291, 9.379, 9.736], [2.137, 1.384, 13.823], [1.475, 10.43, 10.033], [10.339, 1.769, 9.236], [6.495, 5.436, 9.24], [6.038, 3.548, 13.002], [1.259, 4.335, 5.88], [4.125, 8.691, 8.425], [1.49, 5.702, 9.82], [7.865, 5.227, 7.097], [2.407, 1.551, 6.157], [0.123, 6.188, 12.037], [1.087, 5.099, 11.32], [0.943, 5.465, 8.304], [9.067, 4.085, 7.175], [7.827, 9.148, 9.104], [6.533, 3.954, 17.588], [0.387, 9.993, 7.706], [8.904, 0.635, 12.681], [2.59, 0.128, 14.788], [1.448, 0.438, 5.461], [7.489, 10.442, 12.343], [7.349, 4.089, 13.73], [7.754, 7.709, 8.395], [0.354, 3.689, 11.036], [8.077, 10.421, 8.161], [7.174, 4.731, 10.566], [3.112, 7.216, 15.156], [0.643, 8.482, 5.524], [5.111, 9.277, 6.085], [0.287, 9.986, 6.083], [4.492, 8.036, 6.968], [2.027, 2.975, 5.423], [0.948, 0.635, 8.707], [1.867, 4.512, 7.384], [2.766, 2.873, 14.175], [8.536, 9.682, 21.294], [6.898, 6.745, 15.569], [4.655, 9.675, 22.781], [8.814, 2.806, 19.225], [0.908, 9.791, 15.949], [3.691, 7.602, 16.668], [8.394, 7.85, 17.326], [8.144, 8.34, 15.271], [6.393, 1.949, 15.813], [7.497, 5.959, 17.274], [0.702, 0.921, 22.391], [10.002, 2.673, 15.472], [7.421, 0.933, 21.011], [3.57, 0.969, 17.089], [0.515, 6.205, 17.861], [5.953, 0.928, 22.405], [10.129, 4.446, 18.639], [3.293, 6.166, 21.3], [5.424, 9.434, 17.683], [1.846, 9.668, 22.819], [10.296, 4.368, 14.44], [4.656, 6.17, 22.782], [0.864, 3.773, 16.652], [1.848, 6.166, 22.819], [1.547, 7.723, 15.294], [7.101, 6.182, 22.833], [1.851, 2.667, 22.818], [3.503, 4.145, 17.158], [4.706, 4.426, 20.817], [0.704, 7.919, 22.396], [4.702, 0.923, 20.819], [0.703, 4.418, 22.395], [4.698, 0.624, 18.692], [3.446, 6.112, 19.198], [4.659, 2.678, 22.774], [0.632, 1.177, 16.899], [9.849, 1.19, 18.638], [9.886, 7.974, 18.632], [2.706, 5.588, 14.791], [4.401, 7.845, 18.567], [4.108, 8.035, 14.229], [2.346, 2.57, 17.539], [9.948, 0.933, 20.808], [9.06, 9.833, 19.143], [9.953, 7.927, 20.812], [4.706, 7.918, 20.822], [9.906, 9.682, 22.766], [5.952, 4.428, 22.407], [8.539, 6.182, 21.3], [9.566, 6.812, 15.19], [7.424, 7.93, 21.014], [7.102, 2.679, 22.827], [7.098, 9.68, 22.824], [8.778, 6.068, 19.167], [4.682, 4.557, 18.633], [8.735, 8.899, 10.403], [2.175, 0.918, 21.003], [9.907, 6.176, 22.773], [0.59, 1.582, 14.246], [8.537, 2.683, 21.296], [3.292, 9.669, 21.302], [0.804, 9.031, 17.738], [0.551, 5.76, 15.846], [9.046, 4.647, 16.902], [9.95, 4.43, 20.811], [2.179, 7.917, 21.01], [7.423, 4.435, 21.016], [2.175, 4.418, 21.005], [3.702, 2.611, 19.168], [9.909, 2.678, 22.768], [5.954, 7.926, 22.409], [3.291, 2.67, 21.297], [3.46, 9.554, 19.262], [8.358, 7.909, 13.281], [5.839, 6.334, 18.39], [0.08, 8.412, 11.679], [4.55, 9.704, 15.665], [6.96, 8.476, 11.862], [8.746, 5.657, 13.406], [0.86, 2.692, 18.963], [6.439, 1.506, 18.407], [2.37, 4.782, 12.276]]}, "structure_after_r2SCAN": {"cell_angstrom": [10.5, 10.5, 28.0], "elements": "Si O O O O Si O Si O O O O O O O O Si O O O O Si Si O Si Si Si Si O O O O O O O O O Si O O O Si Si O O O Si O Si Si Si Si O O Si O O O O O O O Si Si O O Si Si O Si O O Hf O O O Hf O O Hf O Hf Hf Hf O O O Hf Hf Hf O O O O O O O O O O O Hf O Hf Hf O O O Hf Hf O Hf O Hf O O O O O Hf Hf O O O O O Hf O O O O Hf Hf O Hf O O O O O O O Hf Hf O O O Sm Sm Sm Sm O O O", "tags": "1111100110011010000000000111011101111111110010011001101101101011000000012121111111212112121212121221222211211111112122222122211122122111222212221111111111", "positions_angstrom": [[2.62, 10.243, 11.177], [6.215, 3.655, 11.276], [10.367, 10.106, 12.663], [2.316, 8.823, 11.789], [4.041, 10.454, 10.391], [8.188, 0.898, 6.816], [1.486, 5.811, 5.167], [7.121, 0.843, 14.048], [8.723, 1.381, 14.107], [5.612, 6.841, 7.164], [10.018, 4.666, 8.426], [8.497, 3.726, 10.118], [8.831, 1.737, 16.765], [2.063, 1.444, 7.787], [9.415, 1.855, 11.602], [3.98, 1.221, 5.838], [5.26, 0.381, 6.409], [0.76, 6.857, 7.482], [5.217, 0.581, 8.01], [10.128, 4.132, 5.92], [8.543, 2.496, 7.143], [6.962, 6.324, 7.962], [1.515, 7.2, 6.076], [6.756, 0.891, 6.004], [4.861, 9.972, 9.118], [3.358, 4.304, 13.512], [9.808, 2.772, 10.367], [7.222, 2.111, 16.93], [9.312, 0.175, 5.842], [5.974, 1.733, 13.219], [7.583, 5.976, 11.504], [4.943, 4.275, 13.39], [3.102, 7.544, 6.29], [9.811, 9.622, 15.416], [6.865, 9.67, 14.467], [2.565, 1.045, 12.147], [6.275, 9.385, 9.764], [2.274, 1.376, 13.698], [1.465, 10.384, 10.008], [10.335, 1.763, 9.166], [6.54, 5.412, 9.237], [6.194, 3.341, 12.894], [1.259, 4.335, 5.88], [4.125, 8.691, 8.425], [1.554, 5.747, 9.781], [7.865, 5.227, 7.097], [2.407, 1.551, 6.157], [0.275, 6.031, 12.032], [1.261, 5.029, 11.258], [0.943, 5.465, 8.304], [9.067, 4.085, 7.175], [7.801, 9.153, 9.13], [6.752, 3.692, 17.191], [0.387, 9.993, 7.706], [9.223, 0.682, 12.653], [2.761, 0.114, 14.62], [1.448, 0.438, 5.461], [7.685, 10.6, 12.45], [7.534, 3.788, 13.614], [7.754, 7.709, 8.395], [0.587, 3.618, 10.876], [8.077, 10.421, 8.161], [7.228, 4.71, 10.557], [3.468, 7.158, 14.913], [0.643, 8.482, 5.524], [5.111, 9.277, 6.085], [0.287, 9.986, 6.083], [4.492, 8.036, 6.968], [2.027, 2.975, 5.423], [0.948, 0.635, 8.707], [1.867, 4.512, 7.384], [2.942, 2.835, 14.071], [8.873, 9.465, 21.1], [7.383, 6.412, 15.273], [4.992, 9.458, 22.586], [9.13, 2.606, 19.032], [1.17, 9.662, 15.778], [4.071, 7.46, 16.424], [8.612, 7.64, 17.185], [8.471, 8.208, 15.191], [6.581, 1.379, 15.59], [7.806, 5.693, 17.074], [1.038, 0.704, 22.196], [10.202, 2.615, 15.427], [7.758, 0.716, 20.816], [3.778, 0.759, 16.966], [0.788, 6.061, 17.683], [6.29, 0.711, 22.21], [10.445, 4.23, 18.459], [3.63, 5.949, 21.105], [5.754, 9.277, 17.52], [2.184, 9.451, 22.624], [10.589, 4.293, 14.363], [4.993, 5.953, 22.587], [1.15, 3.668, 16.576], [2.185, 5.949, 22.624], [1.938, 7.732, 15.089], [7.438, 5.965, 22.638], [2.188, 2.45, 22.623], [3.783, 3.941, 16.961], [5.043, 4.209, 20.622], [1.041, 7.702, 22.201], [5.039, 0.706, 20.624], [1.04, 4.202, 22.2], [4.96, 0.427, 18.544], [3.781, 5.912, 18.983], [4.996, 2.461, 22.579], [0.872, 1.054, 16.725], [10.113, 0.977, 18.455], [10.16, 7.771, 18.45], [2.99, 5.54, 14.611], [4.748, 7.638, 18.361], [4.487, 7.921, 13.952], [2.603, 2.39, 17.388], [10.286, 0.716, 20.613], [9.325, 9.624, 18.956], [10.29, 7.71, 20.617], [5.043, 7.701, 20.628], [10.243, 9.465, 22.571], [6.289, 4.211, 22.212], [8.876, 5.965, 21.105], [9.988, 6.798, 15.09], [7.761, 7.713, 20.82], [7.438, 2.462, 22.632], [7.435, 9.463, 22.629], [9.073, 5.83, 18.958], [4.981, 4.332, 18.412], [8.698, 8.946, 10.432], [2.512, 0.701, 20.808], [10.244, 5.96, 22.578], [0.739, 1.591, 14.094], [8.874, 2.466, 21.101], [3.629, 9.452, 21.107], [1.049, 8.89, 17.559], [0.92, 5.659, 15.678], [9.318, 4.374, 16.71], [10.287, 4.213, 20.616], [2.516, 7.7, 20.815], [7.76, 4.218, 20.821], [2.512, 4.201, 20.81], [3.995, 2.418, 18.979], [10.246, 2.461, 22.573], [6.291, 7.709, 22.214], [3.628, 2.453, 21.102], [3.77, 9.314, 19.065], [8.665, 7.885, 13.156], [6.149, 6.091, 18.145], [0.132, 8.279, 11.568], [4.832, 9.724, 15.498], [6.917, 8.468, 12.092], [8.861, 5.525, 13.425], [1.162, 2.478, 18.83], [6.658, 1.357, 18.219], [2.608, 4.713, 12.126]]}, "notes_on_the_results": {"known_limit": "Where our DFT code holds a lanthanide's 4f shell in the core, it uses pslibrary's PAW files with an added f projector. That projector was set by agreement with VASP, so a repeat in VASP isn't wholly independent. "}, "run_times": ["melt and quench of 2 cells with the learned potential PET-MAD, 64 runs (154 atoms): 2,962 to 6,970 s each on 4 vCPUs (AMD EPYC).", "r²SCAN relaxation in our DFT code, 128 runs (154 atoms): 125 to 928 s each on 16 vCPUs (AMD EPYC, Intel Xeon).", "HSE06 single point in our DFT code, 4 runs (154 atoms): 391 to 704 s each on 16 vCPUs (AMD EPYC, Intel Xeon)."]}